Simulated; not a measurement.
{"material": "ScNi2Ga", "structure_type": "space group Fm-3m", "space_group": "Fm-3m (225)", "method": "Plane-wave PAW DFT, on a perfect, fully ordered crystal. r²SCAN, PBEsol and RPBE each relaxed it at 0 K within its space group, and searched its primitive cell for a lower electronic or magnetic state. Each keeps its own lattice. The main method is r²SCAN, whose lattice and moments any further method takes, with no such search. Spin–orbit coupling is left out unless it's named. The linearised Boltzmann equation was solved with harmonic phonons and their couplings from density-functional perturbation theory. It leaves out thermal expansion, anharmonicity, defects, and scattering by other electrons or by spins. A mean resistivity is that of the mean conductivity. A mean free path is the Fermi surface's ρλ over the resistivity, unless it's weighted by the current.", "lab_check": "This method missed its lab check. At room temperature the main method differed from the measured phonon-limited resistivities of 10 compounds by a factor of 1.6 on average (7 too low). Studies of one compound can differ by 70%. It differed from 16 less certain values, most of which include defects' resistance, by a factor of 1.9 on average (15 too low).", "conventional_cell_by_method": {"r²SCAN": {"a_A": 5.987}, "PBEsol": {"a_A": 5.9588}, "RPBE": {"a_A": 6.1123}}, "primitive_cell_in_r²SCAN": {"vectors_A": [[0.0, 2.9935, 2.9935], [2.9935, 0.0, 2.9935], [2.9935, 2.9935, 0.0]], "fractional_sites": [["Sc", 0.0, 0.0, 0.0], ["Ni", 0.25, 0.25, 0.25], ["Ni", 0.75, 0.75, 0.75], ["Ga", 0.5, 0.5, 0.5]]}, "doubts": ["Some of these results are doubtful; see the notes after them."], "by_method": {"r²SCAN": {"resistivity_uohm_cm": {"295 K": 21.7, "373 K": 27.4, "673 K": 47.9}, "at_295_K": {"mean_free_path_nm": 4.02, "current_weighted_mean_free_path_nm": 4.72}, "on_the_0_K_Fermi_surface": {"electron_phonon_coupling": 0.496, "transport_coupling": 0.588, "log_mean_phonon_meV": 11.0, "squared_plasma_energy_eV2": 29.0}}, "PBEsol": {"resistivity_uohm_cm": {"295 K": 19.4, "373 K": 24.6, "673 K": 44.2}, "at_295_K": {"mean_free_path_nm": 4.45, "current_weighted_mean_free_path_nm": 5.01}, "on_the_0_K_Fermi_surface": {"electron_phonon_coupling": 0.438, "transport_coupling": 0.506, "log_mean_phonon_meV": 11.8, "squared_plasma_energy_eV2": 28.6}}, "RPBE": {"resistivity_uohm_cm": {"295 K": 21.2, "373 K": 26.9, "673 K": 48.6}, "at_295_K": {"mean_free_path_nm": 4.24, "current_weighted_mean_free_path_nm": 4.76}, "on_the_0_K_Fermi_surface": {"electron_phonon_coupling": 0.457, "transport_coupling": 0.515, "log_mean_phonon_meV": 11.0, "squared_plasma_energy_eV2": 27.0}}}, "mean_resistivity_at_295_K": {"range_across_methods_as_percent_of_their_mean": 11.0, "over_copper's_in_the_same_functional": {"r²SCAN": 13.1, "PBEsol": 12.0, "RPBE": 11.3}}, "convergence_in_r²SCAN_at_295_K": {"meshes": {"electrons": [16, 16, 16], "phonons": [4, 4, 4], "scattering": [16, 16, 16]}, "compared_with": "only a scattering mesh of half the divisions", "largest_change_of_the_resistivity_along_an_axis_percent": 0.5}, "notes_on_the_results": {"doubts": ["In r²SCAN, PBEsol and RPBE the program warned that its phonons hadn't converged with their meshes."]}, "run_times": ["r²SCAN relaxation of the crystal, with a search for lower electronic states, in the DFT code (4 atoms): 34 s on 32 vCPUs (AMD EPYC).", "PBEsol relaxation of the crystal, with a search for lower electronic states, in the DFT code (4 atoms): 18 s on 32 vCPUs (AMD EPYC).", "RPBE relaxation of the crystal, with a search for lower electronic states, in the DFT code (4 atoms): 17 s on 32 vCPUs (AMD EPYC).", "r²SCAN phonons and phonon-limited resistivity, in the DFT code, 2 runs (4 atoms): 68 to 83 s each on one H100.", "PBEsol phonons and phonon-limited resistivity, in the DFT code, 2 runs (4 atoms): 46 to 61 s each on one H100.", "RPBE phonons and phonon-limited resistivity, in the DFT code, 2 runs (4 atoms): 42 to 45 s each on one H100."]}